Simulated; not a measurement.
{"formula": "CuS3O9", "space_group": "Cc", "property": "Bader charges", "method": {"name": "r²SCAN, with Bader's analysis of the density", "program": "our DFT code", "known_error": "In our tests on over 100 crystals, our DFT code's and VASP's mean charges of an element differed by 0.01 e in the median, and by about 0.3 e at most, in perchlorates, where our DFT code's match a calculation with all the electrons."}, "notes": ["Sites are numbered by element in the order of the structure's list, and are given only where an element's atoms differ by 0.05 e or more.", "A Bader charge is not an oxidation state: in a salt it's usually smaller, and in an alloy it also counts how the atoms share the space.", "Our own script averages the atoms' charges, and gives any maximum of the density on a bond between two like atoms of a non-metal or metalloid to those atoms.", "The remaining notes are on the crystal's structure and ground state.", "r²SCAN binds monovalent Cu in oxides too weakly against divalent Cu and the metal, by about 0.1 eV for each Cu atom in our test against measurement. So it makes Cu₂O unstable against CuO and Cu, though the real one is stable.", "r²SCAN can choose the wrong magnetic order, or give one to a crystal that really has none."], "caution": "The crystal's structure or ground state is in some doubt; see the notes after the results.", "values": {"mean_charges_e": {"Cu": 1.38, "S": 3.5, "O": -1.32}, "charges_of_unlike_sites_e": {"S1": 3.99, "S2": 2.51, "S3": 4.0, "O1": -1.35, "O2": -1.33, "O3": -1.36, "O4": -1.26, "O5": -1.28, "O6": -1.36, "O7": -1.25, "O8": -1.36, "O9": -1.34}, "mean_basin_volumes_Å3": {"Cu": 9.3, "S": 7.3, "O": 16.0}}, "structure": {"cell": {"a": 13.399, "b": 7.485, "c": 8.819, "beta": 126.75}, "sites": [["Cu", "4a", 0, 0.2422, 0], ["S", "4a", 0.1026, 0.457, 0.8038], ["S", "4a", 0.2379, 0.039, 0.7593], ["S", "4a", 0.364, 0.4897, 0.6234], ["O", "4a", 0.0514, 0.3308, 0.6548], ["O", "4a", 0.0801, 0.3531, 0.251], ["O", "4a", 0.0824, 0.4232, 0.947], ["O", "4a", 0.1643, 0.0405, 0.0726], ["O", "4a", 0.253, 0.4335, 0.9143], ["O", "4a", 0.3202, 0.3352, 0.6608], ["O", "4a", 0.3321, 0.0756, 0.4106], ["O", "4a", 0.3925, 0.3534, 0.2418], ["O", "4a", 0.4629, 0.46, 0.601]], "relaxed_in": "r²SCAN", "starting_structure": "a calculated one from the Alexandria database"}, "ground_state": {"method": "r²SCAN", "program": "our DFT code", "energy_above_hull_meV_per_atom": 29, "magnetic_order": "antiferromagnetic"}, "notes_on_the_results": {"notes": ["The remaining notes are on the crystal's structure and ground state.", "Without a U, the gap in r²SCAN of a compound with moments on an open d shell can be several times too narrow."]}, "run_times": {"this_property": ["Our DFT code, r²SCAN single point with Bader charges (52 atoms, 64 k-points, spin-polarised): 4.4 min on 16 vCPUs (AMD EPYC)."]}}